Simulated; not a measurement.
{"formula": "SrPd4Ge12", "space_group": "Im-3", "property": "Bader charges", "method": {"name": "r²SCAN, with Bader's analysis of the density", "program": "our DFT code", "known_error": "In our tests on over 100 crystals, our DFT code's and VASP's mean charges of an element differed by 0.01 e in the median, and by about 0.3 e at most, in perchlorates, where our DFT code's match a calculation with all the electrons."}, "notes": ["A Bader charge is not an oxidation state: in a salt it's usually smaller, and in an alloy it also counts how the atoms share the space.", "Our own script averages the atoms' charges, and gives any maximum of the density on a bond between two like atoms of a non-metal or metalloid to those atoms.", "Electrons between the atoms, as in an electride, count as an atom's unless the density has a maximum there."], "values": {"mean_charges_e": {"Sr": 1.42, "Pd": -0.64, "Ge": 0.09}, "mean_basin_volumes_Å3": {"Sr": 18.8, "Pd": 19.6, "Ge": 19.2}}, "structure": {"cell": {"a": 8.683}, "sites": [["Sr", "2a", 0, 0, 0], ["Pd", "8c", 0.25, 0.25, 0.25], ["Ge", "24g", 0, 0.1512, 0.3559]], "relaxed_in": "r²SCAN", "starting_structure": "a calculated one from the Alexandria database"}, "ground_state": {"method": "r²SCAN", "program": "our DFT code", "energy_above_hull_meV_per_atom": 108, "magnetic_order": "none"}, "run_times": {"this_property": ["Our DFT code, r²SCAN single point with Bader charges (17 atoms, 256 k-points): 47 s on 4 vCPUs (Intel Xeon)."]}}